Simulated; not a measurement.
{"formula": "Hf2NbAg", "space_group": "P4/mmm", "property": "plasma frequency and Fermi velocity", "method": {"name": "r²SCAN", "program": "The DFT code and BoltzTraP2 26.3.1", "known_error": "In our tests on 28 metals, its plasma frequencies missed the measured ones by 13% in the median and were mostly too high, most of all in the magnets Fe and FeSn, at 1.7 and 2.6 times the measured."}, "notes": ["BoltzTraP2 interpolated the bands from 600 irreducible k-points. The sums over the Fermi surface are at 300 K, without spin–orbit coupling. The plasma frequency is Drude's, unscreened. All electrons are taken to have one mean free path λ, which isn't calculated. Correlations that make electrons heavier are left out."], "structure": {"cell": {"a": 3.383, "c": 6.906}, "sites": [["Hf", "2g", 0, 0, 0.2392], ["Nb", "1c", 0.5, 0.5, 0], ["Ag", "1d", 0.5, 0.5, 0.5]], "relaxed_in": "r²SCAN", "starting_structure": "a calculated one from the Alexandria database"}, "values": {"plasma_frequency_eV": 4.98, "rms_fermi_velocity_1e5_m_per_s": 4.57, "resistivity_times_mean_free_path_1e-16_ohm_m2": 9.42, "lowest_plasma_frequency_eV": 4.23, "highest_plasma_frequency_eV": 5.31, "resistivity_times_mean_free_path_along_best_axis_1e-16_ohm_m2": 8.24, "resistivity_times_mean_free_path_along_worst_axis_1e-16_ohm_m2": 13.2}, "ground_state": {"method": "r²SCAN", "program": "dft", "energy_above_hull_meV_per_atom": 89, "magnetic_order": "none"}, "notes_on_the_results": {"notes": ["The plasma frequency is 5.31 eV in the ab plane and 4.23 along c, with a root mean square of 4.98. On their own k-mesh, these sums have 0.90 states per eV and atom at the Fermi level.", "The resistivity times λ is 8.24 × 10⁻¹⁶ Ω m² in the ab plane and 13.2 along c, with a harmonic mean of 9.42."]}, "run_times": {"this_property": ["r²SCAN single point with band energies, 5 runs (4 atoms, 512 k-points): from 7 s (bands at 105 k-points) to 15 s (bands at 320 k-points) on 4 vCPUs (AMD EPYC), summing to 56 s.", "BoltzTraP2, band interpolation and Boltzmann transport, 3 runs (4 atoms, 5 bands): from 4 s (105 irreducible k-points) to 7 s (600 irreducible k-points) on 4 vCPUs (AMD EPYC), summing to 16 s.", "Together these used 4.8 vCPU-minutes."]}}